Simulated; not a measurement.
{"formula": "Nd2(SO4)3", "space_group": "C2/c", "property": "phonon spectrum", "method": {"name": "harmonic phonons by finite displacements in r²SCAN", "program": "Our DFT code for the forces and phonopy 4.13 for the interpolation, with our own scripts for the force constants and sums", "known_error": "In our tests of r²SCAN on insulators without moments, the highest optical frequency at Γ, without any longitudinal shift, was typically 1.3% from the measured one (91 crystals) and the entropy at 298 K 1.2% (62), with nine in ten within about 6 and 4%, but one soft polar mode was 30% too low."}, "notes": ["The force constants are from frozen waves at 6 distinct wavevectors, on a superlattice that is at least 13 Å across.", "The LO–TO splitting is from Born charges and ε∞ found by perturbation theory in our DFT code with r²SCAN.", "The optical frequencies at Γ are without the shift of the longitudinal modes.", "The sums over the modes are given whether or not the crystal survives to each temperature, and leave out anharmonicity and thermal expansion.", "The sums also lack the part of the 4f electrons that are held in the core.", "An instability between the calculated wavevectors could be missed, as could a weak one to a uniform strain.", "The Debye temperature is that of a Debye spectrum with the same mean frequency, and can lie far from the usual one, which rests on the sound waves.", "The dispersion's lines are in the reciprocal axes of the conventional cell, and run from Γ up to the wave that doubles the primitive cell. A point with * is interpolated, which is least sure for the lowest branches, and can make a real mode imaginary. At ζ = 0 the longitudinal modes have their shift for that direction. Only the lowest and the highest modes are listed, and … stands for the rest.", "Wavevectors q are in the reciprocal axes of the conventional cell.", "Our tests of these vibrations against measurement had no crystal with a partly filled 4f shell in the core.", "The remaining notes are on the crystal's structure and ground state.", "Nd is calculated as trivalent, with its 4f electrons held in the core, so their moment and levels are left out. Its PAW file is pslibrary's, regenerated with an added f projector that was set by agreement with VASP.", "The gap in r²SCAN is usually too narrow, but the 4f levels that are left out, above all Pr's and Tb's, can really lie inside a wide gap, and make the real one narrower still."], "caution": "Some of these results are doubtful; see the notes after them.", "values": {"has_imaginary_modes": null, "highest_frequency_cm-1": 1325, "optical_frequencies_at_gamma_cm-1": [42, 47, 68, 75, 84, 92, 93, 95, 108, 108, 109, 111, 116, 116, 123, 125, 132, 134, 136, 141, 143, 151, 152, 156, 161, 174, 175, 175, 181, 184, 186, 195, 199, 205, 205, 211, 216, 230, 231, 236, 240, 241, 243, 251, 258, 386, 396, 410, 416, 420, 432, 462, 463, 466, 480, 507, 510, 573, 589, 591, 593, 598, 603, 607, 608, 609, 610, 614, 617, 643, 644, 644, 651, 657, 660, 1001, 1002, 1004, 1006, 1015, 1015, 1048, 1050, 1054, 1065, 1067, 1084, 1107, 1123, 1150, 1151, 1157, 1162, 1193, 1193, 1195, 1207, 1230, 1292], "highest_longitudinal_frequency_at_gamma_cm-1": 1325, "frequencies_at_zone_boundary_cm-1": {"q = (1/2, 1/2, 0)": [22, 52, 56, 68, 72, 79, 81, 91, 93, 97, 103, 103, 106, 112, 116, 118, 126, 128, 132, 138, 140, 144, 146, 151, 162, 164, 165, 167, 170, 172, 176, 186, 188, 191, 196, 199, 206, 207, 214, 215, 229, 232, 234, 243, 248, 252, 254, 266, 386, 395, 412, 413, 427, 427, 463, 463, 472, 473, 507, 508, 574, 589, 592, 594, 601, 602, 604, 608, 610, 612, 612, 619, 638, 641, 649, 652, 660, 661, 1000, 1004, 1007, 1009, 1014, 1016, 1048, 1053, 1054, 1064, 1068, 1078, 1104, 1128, 1143, 1153, 1176, 1179, 1193, 1197, 1217, 1221, 1276, 1284], "q = (1, 0, 0)": [30, 35, 37, 48, 64, 80, 80, 81, 88, 92, 93, 99, 105, 108, 114, 115, 117, 124, 127, 128, 130, 144, 144, 145, 148, 150, 154, 160, 167, 175, 175, 184, 186, 189, 192, 193, 201, 211, 217, 222, 233, 234, 239, 240, 248, 254, 260, 294, 386, 397, 411, 417, 420, 432, 463, 463, 467, 480, 507, 510, 573, 589, 590, 593, 600, 600, 606, 610, 610, 615, 615, 618, 642, 644, 645, 652, 657, 667, 1001, 1003, 1007, 1012, 1013, 1013, 1048, 1051, 1053, 1072, 1080, 1093, 1108, 1124, 1148, 1152, 1154, 1163, 1193, 1206, 1213, 1218, 1251, 1323], "q = (0, 0, 1/2)": [42, 42, 55, 55, 77, 77, 91, 91, 94, 94, 105, 105, 108, 108, 118, 118, 118, 118, 132, 132, 141, 141, 143, 143, 152, 152, 165, 165, 169, 169, 183, 183, 191, 191, 199, 199, 206, 206, 215, 215, 229, 229, 240, 240, 243, 243, 251, 251, 392, 392, 420, 420, 421, 421, 463, 463, 473, 473, 507, 507, 584, 584, 593, 593, 600, 600, 608, 608, 612, 612, 614, 614, 643, 643, 648, 648, 660, 660, 1001, 1001, 1007, 1007, 1019, 1019, 1046, 1046, 1064, 1064, 1109, 1109, 1125, 1125, 1151, 1151, 1159, 1159, 1192, 1192, 1204, 1204, 1263, 1263], "q = (1/2, 1/2, 1/2)": [51, 56, 72, 75, 81, 84, 95, 95, 97, 104, 104, 107, 109, 114, 124, 124, 126, 128, 133, 135, 139, 141, 143, 148, 152, 157, 164, 172, 176, 179, 180, 187, 187, 189, 199, 201, 205, 208, 211, 216, 229, 231, 236, 241, 242, 251, 251, 263, 391, 391, 420, 420, 420, 421, 466, 467, 468, 469, 506, 507, 582, 582, 594, 596, 598, 598, 606, 607, 610, 612, 615, 616, 643, 644, 645, 647, 659, 660, 1000, 1003, 1003, 1012, 1012, 1017, 1047, 1049, 1063, 1068, 1077, 1081, 1115, 1115, 1157, 1159, 1163, 1166, 1194, 1204, 1222, 1243, 1249, 1258], "q = (1, 0, 1/2)": [56, 56, 64, 64, 68, 68, 82, 82, 97, 97, 104, 104, 109, 109, 116, 116, 124, 124, 135, 135, 138, 138, 140, 140, 154, 154, 157, 157, 169, 169, 186, 186, 189, 189, 201, 201, 209, 209, 219, 219, 228, 228, 234, 234, 245, 245, 254, 254, 392, 392, 419, 419, 422, 422, 463, 463, 473, 473, 507, 507, 584, 584, 593, 593, 602, 602, 606, 606, 610, 610, 614, 614, 643, 643, 649, 649, 661, 661, 1000, 1000, 1007, 1007, 1021, 1021, 1049, 1049, 1080, 1080, 1083, 1083, 1123, 1123, 1146, 1146, 1155, 1155, 1196, 1196, 1232, 1232, 1247, 1247]}, "dispersion_cm-1": {"(ζ, 0, 0)": {"ζ = 0": [0, 0, 0, 42, 47, 68, 75, 84, 93, 93, 95, 108, 108, 109, 111, 115, 116, "…", 1195, 1207, 1230, 1250, 1323], "ζ = 1/2*": [19, 21, 40, 47, 50, 69, 79, 81, 87, 90, 99, 104, 106, 111, 113, "…", 1202, 1206, 1226, 1251, 1323], "ζ = 1": [30, 35, 37, 48, 64, 80, 80, 81, 88, 92, 93, 99, 105, 108, 114, "…", 1206, 1213, 1218, 1251, 1323]}, "(0, ζ, 0)": {"ζ = 0": [0, 0, 0, 42, 47, 68, 75, 84, 93, 93, 96, 108, 108, 109, 111, 115, 116, "…", 1195, 1207, 1230, 1258, 1292], "ζ = 1/2*": [21, 54, 60, 69, 72, 74, 84, 86, 90, 91, 106, 109, 110, 112, 113, "…", 1200, 1214, 1221, 1275, 1285], "ζ = 1": [30, 35, 37, 48, 64, 80, 80, 81, 88, 92, 93, 99, 105, 108, 114, "…", 1206, 1213, 1218, 1251, 1323]}, "(0, 0, ζ)": {"ζ = 0": [0, 0, 0, 42, 48, 68, 75, 84, 93, 93, 95, 108, 108, 109, 111, 115, 116, "…", 1193, 1193, 1195, 1207, 1230, 1306], "ζ = 1/4*": [29, 31, 47, 52, 61, 73, 81, 86, 91, 95, 99, 101, 107, 108, 115, "…", 1194, 1201, 1205, 1239, 1292], "ζ = 1/2": [43, 43, 55, 55, 77, 77, 91, 91, 94, 94, 105, 105, 108, 108, 118, 118, 118, 118, 132, 132, 141, 141, 143, 143, 152, 152, 165, 165, 169, 169, "…", 1151, 1151, 1159, 1159, 1192, 1192, 1204, 1204, 1263, 1263]}}, "density_of_states": {"bin_width_cm-1": 100, "percent_of_modes": [10, 25, 12, 2, 8, 7, 13, 0, 0, 0, 11, 7, 4, 0]}, "mean_frequency_cm-1": 495, "mean_frequency_by_element_cm-1": {"Nd": 137, "S": 694, "O": 506}, "debye_temperature_of_the_mean_frequency_K": 950, "widest_gap_cm-1": 330, "branch_groups": [{"branches": 48, "range_cm-1": [0, 301], "kinetic_energy_percent": {"O": 63, "Nd": 25, "S": 12}}, {"branches": 2, "range_cm-1": [385, 397], "kinetic_energy_percent": {"O": 100}}, {"branches": 4, "range_cm-1": [410, 432], "kinetic_energy_percent": {"O": 99}}, {"branches": 4, "range_cm-1": [462, 480], "kinetic_energy_percent": {"O": 98}}, {"branches": 2, "range_cm-1": [506, 510], "kinetic_energy_percent": {"O": 98}}, {"branches": 12, "range_cm-1": [573, 620], "kinetic_energy_percent": {"O": 76, "S": 24}}, {"branches": 6, "range_cm-1": [638, 669], "kinetic_energy_percent": {"O": 74, "S": 25}}, {"branches": 6, "range_cm-1": [999, 1027], "kinetic_energy_percent": {"O": 85, "S": 15}}, {"branches": 18, "range_cm-1": [1046, 1325], "kinetic_energy_percent": {"O": 62, "S": 38}}], "zero_point_energy_meV_per_atom": 92.1, "vibrational_free_energy_meV_per_atom": {"50 K": 92, "100 K": 90, "200 K": 80, "298 K": 63, "600 K": -18, "1000 K": -177}, "vibrational_entropy_J_per_K_mol_atoms": {"50 K": 1.8, "100 K": 5.9, "200 K": 13.2, "298 K": 19.0, "600 K": 32.2, "1000 K": 43.7}, "isochoric_heat_capacity_J_per_K_mol_atoms": {"50 K": 3.7, "100 K": 8.1, "200 K": 13.0, "298 K": 16.2, "600 K": 21.3, "1000 K": 23.4}, "isochoric_specific_heat_at_298_K_J_per_g_K": 0.477, "mean_on_site_force_constant_N_per_m": {"Nd": 206, "S": 1254, "O": 369}, "rms_displacement_along_one_axis_at_298_K_Å": null, "rms_displacement_along_one_axis_at_0_K_Å": null, "rms_displacement_by_axis_at_298_K_Å": null}, "measured": ["Measured: heat capacity 272.6 J/(mol K) (298.15 K).", "Measured: standard entropy 288.3 J/(mol K) (298.15 K).", "Measured: standard entropy 288.3 J/(mol K), or 16.96 J/(K·mol of atoms) (298.15 K)."], "structure": {"cell": {"a": 21.549, "b": 6.698, "c": 6.941, "beta": 106.97}, "sites": [["Nd", "8f", 0.1318, 0.1452, 0.1323], ["S", "4e", 0, 0.1668, 0.25], ["S", "8f", 0.1836, 0.3164, 0.6801], ["O", "8f", 0.0235, 0.2861, 0.1088], ["O", "8f", 0.0558, 0.036, 0.3561], ["O", "8f", 0.1476, 0.4968, 0.1272], ["O", "8f", 0.1525, 0.1893, 0.8047], ["O", "8f", 0.1775, 0.1939, 0.4974], ["O", "8f", 0.2489, 0.1471, 0.2091]], "relaxed_in": "r²SCAN", "starting_structure": "a measured one from the Crystallography Open Database"}, "ground_state": {"method": "r²SCAN", "program": "our DFT code", "energy_above_hull_meV_per_atom": 0, "magnetic_order_without_4f_moments": "none"}, "notes_on_the_results": {"notes": ["The zone's boundary is listed only where a wave doubles the cell. The softest mode there has 82% of its kinetic energy on O and 13% on S. O moves furthest.", "A mode at Γ or on the zone's boundary is too soft, beside the calculation's noise, to be sure of its frequency or that it's real, so the displacements are unsettled and may be far off, and the sums at 50 to 200 K are less sure than the rest.", "The remaining notes are on the crystal's structure and ground state.", "Learned potentials relaxed some other structures of this formula and put them higher, and DFT didn't calculate them, so one may still be lower."]}, "run_times": {"this_property": ["Our DFT code, r²SCAN single point, 233 runs: from 16 s (34 atoms, 48 k-points) to 77 s (68 atoms, 24 k-points) on 16 vCPUs, summing to 3.0 h.", "Our DFT code, r²SCAN DFPT permittivity and Born charges with their ground state (34 atoms, 24 k-points): 3.6 min on 16 vCPUs (AMD EPYC).", "phonopy, phonon spectrum and thermal properties from given force constants (34 atoms): 14 s on 4 vCPUs (AMD EPYC).", "phonopy, phonon density of states from given force constants (34 atoms): 6 s on 4 vCPUs (AMD EPYC).", "phonopy, phonon dispersion from given force constants (34 atoms): 2 s on 4 vCPUs (AMD EPYC).", "Together these used 49 vCPU-hours."]}}